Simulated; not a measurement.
{"formula": "Cs3Rb2PuF9", "space_group": "P-3m1", "property": "effective masses", "method": {"name": "r²SCAN without spin–orbit coupling or phonons, as the bare bands' conductivity masses, averaged over each edge's carriers at 300 K", "program": "The DFT code and BoltzTraP2 26.3.1"}, "notes": ["A carrier's mass is the harmonic mean over directions.", "The distance to the next band is the least at one k-point, among the states within 0.1 eV of the edge.", "A density-of-states mass is that of one band with both spins which would hold as many carriers.", "The moments are held in their order, which a real crystal may have lost at 300 K. Another order, even of nearly the same energy, can halve or double a heavy mass.", "Values are capped at 50 mₑ. A heavier mass is only rough, and the interpolation's noise can make it far too light.", "In reality an actinide's 5f bands are much changed by spin–orbit coupling and by correlation, which are left out, so the figures for any edge that is made of them are only a rough guide.", "The remaining notes are on the crystal's structure and ground state.", "A partly filled 5f shell has several states in r²SCAN, and a calculation can end in one that is up to 0.1 eV per atom above the lowest, with another gap and another ranking of the magnetic orders.", "r²SCAN puts the filled 5f levels of plutonium too high and the empty ones too low, so the real gap may be much wider than r²SCAN's, as it was by 1.5 to 2 eV in our tests of three dioxides.", "r²SCAN can choose the wrong magnetic order, or give one to a crystal that really has none."], "caution": "Some of these results are doubtful; see the notes after them.", "values": {"electron_mass_mₑ": "over 50", "electron_masses_by_direction_mₑ": {"in the ab plane": "over 50", "along c": "over 50"}, "electron_density_of_states_mass_mₑ": 19, "effective_density_of_conduction_states_at_300_K_per_cm3": 2.1e+21, "conduction_bottom_at": "A", "distance_to_the_next_conduction_band_of_its_spin_eV": 0.69, "distance_to_the_conduction_bottom_of_the_other_spin_eV": 0.94, "hole_mass_mₑ": "over 50", "hole_masses_by_direction_mₑ": {"in the ab plane": "over 50", "along c": "over 50"}, "hole_density_of_states_mass_mₑ": 20, "effective_density_of_valence_states_at_300_K_per_cm3": 2.2e+21, "valence_top_at": "K", "distance_to_the_next_valence_band_of_its_spin_eV": 0.25, "distance_to_the_valence_top_of_the_other_spin_eV": 1.03}, "structure": {"cell": {"a": 7.06, "c": 8.781}, "sites": [["Cs", "1a", 0, 0, 0], ["Cs", "2d", "1/3", "2/3", 0.2283], ["Rb", "2d", "1/3", "2/3", 0.804], ["Pu", "1b", 0, 0, 0.5], ["F", "3e", 0.5, 0, 0], ["F", "6i", 0.1377, 0.8623, 0.6534]], "relaxed_in": "r²SCAN", "starting_structure": "a calculated one from the Alexandria database"}, "ground_state": {"method": "r²SCAN", "program": "dft", "energy_above_hull_meV_per_atom": 54, "magnetic_order": "ferromagnetic", "kind_of_order_is_decided_in_this_method": false}, "notes_on_the_results": {"notes": ["The conduction band comes within 0.02 eV of its bottom at L too.", "Electrons, whose edge lies at A: 4000 mₑ in the ab plane and 1600 along c, with a harmonic mean of 2700. Their band comes within 0.02 eV of that edge at L, where the gap counts as direct. Their density-of-states mass, that of one band with both spins which would hold as many carriers as all their valleys do, is 18.9 mₑ. At the edge's own wavevector, the next band of its spin lies 0.70 eV higher. Among the states within 0.1 eV of the edge, that vertical distance falls to about 0.69 eV. The other spin's edge lies about 0.94 eV higher.", "The valence band comes within 0.02 eV of its top at L too.", "Holes, whose edge lies at K: 940 mₑ in the ab plane and 3100 along c, with a harmonic mean of 1200. Their band comes within 0.02 eV of that edge at L, where the gap counts as direct. Their density-of-states mass, that of one band with both spins which would hold as many carriers as all their valleys do, is 20.0 mₑ. At the edge's own wavevector, the next band of its spin lies 0.26 eV lower. Among the states within 0.1 eV of the edge, that vertical distance falls to about 0.25 eV. The other spin's edge lies about 1.03 eV lower.", "HSE06 puts the valence top at A, so the holes' masses may differ from these.", "The gap of these bands, 1.46 eV, is well under HSE06's, 3.95, so their edges may be other states than the real ones, or have other shapes.", "The remaining notes are on the crystal's structure and ground state.", "The ground state's moments on plutonium are the spins alone, without the orbital moments that spin–orbit coupling brings. The real moments on plutonium, and their order, may be quite different, or they may vanish.", "The magnetic order is undecided, since the lowest states are too close to rank with confidence. The spins lie 7.1 Å or more apart and hardly couple, so they would be paramagnetic at all but the lowest temperatures."], "on_the_method": {"known_error": "We have no test on magnets or on bands as narrow as its electrons' and holes', whose masses depend strongly on the functional, and whose real carriers often hop as small polarons."}}, "run_times": {"this_property": ["r²SCAN single point with band energies, 4 runs (15 atoms, 144 k-points, spin-polarised): from 23 s (bands at 24 k-points) to 98 s (bands at 320 k-points) on 16 vCPUs (Intel Xeon), summing to 3.9 min.", "BoltzTraP2, band interpolation and Boltzmann transport (15 atoms, 4 bands, 24 irreducible k-points): 3 s on 4 vCPUs (Intel Xeon).", "Together these used 62 vCPU-minutes."]}}